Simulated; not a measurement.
{"series": "Capture at the levels of Mo_i in 4H-SiC", "what_changes": "the charge", "about": "These values are gathered from the members' own records, and the series may have further members that aren't given here. A pair of members is compared in the methods that have both. The methods disagree on it if two put it in opposite orders, each by more than any stated margin, and it's otherwise too close to tell if one is within that margin. Signs are counted likewise. A percentage is null where the mean size is within the margin. Agreement between methods doesn't show that they're right.", "quantities": [{"quantity": "the level above the valence band, in eV", "methods_and_checks": ["DFT, in supercells of 120 to 224 sites, with the screened hybrid HSE06, r²SCAN with 1/ε∞ of exact exchange (DD-r²SCAN), the middle-range hybrid HISS and plain r²SCAN. Each has its own band edges and its own curves, along the line between the two charges' minima. A small v is a vacancy. HSE06's levels passed their lab check, missing 55 measured ones, mostly in Si, Ge and GaN, by 0.13 eV on average (10% of the gap), while HISS's and r²SCAN's failed it. HSE06's differences within a host missed by 0.14 eV, nearly their own mean size, its only three in oxides were about 0.4 eV too shallow, and no gate oxide or silicon nitride was checked."], "members": [{"member": "(+3/+2)", "note": "Its own record has further notes.", "HSE06": 0.36, "DD-r²SCAN": 0.51, "HISS": 0.61, "r²SCAN": 0.06}, {"member": "(+2/+1)", "note": "Its own record has further notes.", "HSE06": 0.87, "DD-r²SCAN": 1.02, "HISS": 1.18, "r²SCAN": 0.52}, {"member": "(+1/0)", "HSE06": 1.9, "DD-r²SCAN": 2.09, "HISS": 2.35, "r²SCAN": 1.51}], "agreement": {"margin": 0.03, "all methods": {"on_each_member's_sign": {"agree": 3, "disagree": 0}, "on_each_pair's_order": {"agree": 3, "disagree": 0}}, "DD-r²SCAN against HSE06": {"on_each_member's_sign": {"agree": 3, "disagree": 0}, "on_each_pair's_order": {"agree": 3, "disagree": 0}, "mean_difference": 0.163, "mean_absolute_difference_as_percent_of_the_mean_size": 15.7, "mean_absolute_difference_in_changes_between_members_as_percent_of_their_mean_size": 2.6}, "HISS against HSE06": {"on_each_member's_sign": {"agree": 3, "disagree": 0}, "on_each_pair's_order": {"agree": 3, "disagree": 0}, "mean_difference": 0.337, "mean_absolute_difference_as_percent_of_the_mean_size": 32.3, "mean_absolute_difference_in_changes_between_members_as_percent_of_their_mean_size": 13.0}, "r²SCAN against HSE06": {"on_each_member's_sign": {"agree": 3, "disagree": 0}, "on_each_pair's_order": {"agree": 3, "disagree": 0}, "mean_difference": -0.347, "mean_absolute_difference_as_percent_of_the_mean_size": 33.2, "mean_absolute_difference_in_changes_between_members_as_percent_of_their_mean_size": 5.8}}}, {"quantity": "the mean of the two charges' relaxation energies, in eV", "methods_and_checks": ["DFT, in supercells of 120 to 224 sites, with the screened hybrid HSE06, r²SCAN with 1/ε∞ of exact exchange (DD-r²SCAN), the middle-range hybrid HISS and plain r²SCAN. Each has its own band edges and its own curves, along the line between the two charges' minima. A small v is a vacancy. These missed their lab check: 20 in HSE06, mostly in GaN, were too large by 0.17 eV on average (53% of their mean), as an offset and not a factor, though changes within a host were good to 28%."], "members": [{"member": "(+3/+2)", "note": "Its own record has further notes.", "HSE06": 0.34, "DD-r²SCAN": 0.34, "HISS": 0.37, "r²SCAN": 0.31}, {"member": "(+2/+1)", "note": "Its own record has further notes.", "HSE06": 0.3, "DD-r²SCAN": 0.3, "HISS": 0.33, "r²SCAN": 0.27}, {"member": "(+1/0)", "HSE06": 0.38, "DD-r²SCAN": 0.4, "HISS": 0.4, "r²SCAN": 0.37}], "agreement": {"margin": 0.03, "all methods": {"on_each_member's_sign": {"agree": 3, "disagree": 0}, "on_each_pair's_order": {"disagree": 0}}, "DD-r²SCAN against HSE06": {"on_each_member's_sign": {"agree": 3, "disagree": 0}, "on_each_pair's_order": {"agree": 3, "disagree": 0}, "mean_difference": 0.00667, "mean_absolute_difference_in_changes_between_members_as_percent_of_their_mean_size": 25.0}, "HISS against HSE06": {"on_each_member's_sign": {"agree": 3, "disagree": 0}, "on_each_pair's_order": {"disagree": 0}, "mean_difference": 0.0267, "mean_absolute_difference_as_percent_of_the_mean_size": 7.8, "mean_absolute_difference_in_changes_between_members_as_percent_of_their_mean_size": 12.5}, "r²SCAN against HSE06": {"on_each_member's_sign": {"agree": 3, "disagree": 0}, "on_each_pair's_order": {"agree": 3, "disagree": 0}, "mean_difference": -0.0233, "mean_absolute_difference_as_percent_of_the_mean_size": 6.9, "mean_absolute_difference_in_changes_between_members_as_percent_of_their_mean_size": 25.0}}}, {"quantity": "the classical barrier to capturing a hole, in eV, where the level is in the gap and the curves give one under 2.5", "methods_and_checks": ["DFT, in supercells of 120 to 224 sites, with the screened hybrid HSE06, r²SCAN with 1/ε∞ of exact exchange (DD-r²SCAN), the middle-range hybrid HISS and plain r²SCAN. Each has its own band edges and its own curves, along the line between the two charges' minima. A small v is a vacancy. These missed their lab check: half of 16 in HSE06 were 0.12 to 2.3 eV where the measured activation energy is under 0.09, so a high one doesn't show that the real capture is slow."], "members": [{"member": "(+3/+2)", "note": "Its own record has further notes.", "HSE06": 0.0, "DD-r²SCAN": 0.03, "HISS": 0.04, "r²SCAN": 0.05}, {"member": "(+2/+1)", "note": "Its own record has further notes. HSE06's, DD-r²SCAN's, HISS's and r²SCAN's rest on an extended curve.", "r²SCAN": 0.06}, {"member": "(+1/0)", "note": "HSE06's, DD-r²SCAN's and HISS's rest on an extended curve."}]}]}